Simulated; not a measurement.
{"series": "on α-cristobalite SiO₂(101) with 4.9 single silanols per nm²: first AlMe₂(OiPr) monomer binds at O–H and loses Me as CH₄; and in this step H₂O replaces the grafted group's Me with OH, releasing CH₄, with or without a helper, whose own adsorption counts in energies from the gas", "what_changes": "the helping molecule", "about": "These values are gathered from the members' own records, and the series may have further members that aren't given here. A pair of members is compared in the methods that have both. The methods disagree on it if two put it in opposite orders, each by more than any stated margin, and it's otherwise too close to tell if one is within that margin. Signs are counted likewise. A percentage is null where the mean size is within the margin. Agreement between methods doesn't show that they're right.", "quantities": [{"quantity": "the barrier from the lowest earlier minimum on the surface to the saddle, in eV", "methods_and_checks": ["Plane-wave PAW DFT on slabs in the DFT code, with no zero-point terms. A learned potential proposed the structures, r²SCAN+rVV10 converged them, and any other method is a single point on those. This sort of step missed our check against measurements. Against 4 measured apparent activation energies, of silanes with silica's OH and of water with Al–CH₃, with zero-point terms added, r²SCAN+rVV10 was off by 0.27 eV on average (31% of their mean size), and too low in 2. On the same structures the error was 0.26 eV (30%) in HSE06-D3(BJ), 0.28 eV (33%) in rev-vdW-DF2, 0.48 eV (56%) in RPBE. Of 5 differences over 0.3 eV between those cases, r²SCAN+rVV10 had the right sign in 3, and was off by 0.45 eV (55%) on average. One reference was measured in supercritical CO₂, and one is our slope through two measured rates. No barrier of a metal precursor, or on a nitride, was checked. As a rough test of energies, one molecule's ligand exchanges in r²SCAN+rVV10 released this share of a whole cycle's measured heat, which includes the film's condensation: 72% for Al₂O₃. RPBE has no dispersion term, so can put a state that dispersion binds, as it does a large adsorbed molecule, far too high. The methods' agreement is therefore also counted without it. A value “on a cluster” is a hybrid's on the slab, corrected to the named method on a cluster that is cut from it, and so isn't independent of that hybrid's."], "members": [{"member": "none", "note": "Its own record lists a doubt.", "r²SCAN+rVV10": 1.22, "CCSD(T) on a cluster": 1.35, "HSE06-D3(BJ)": 1.31, "rev-vdW-DF2": 1.23, "RPBE": 1.19, "ωB97M-V": 1.29}, {"member": "one H₂O from the gas, which passes the proton on", "r²SCAN+rVV10": 1.11, "CCSD(T) on a cluster": 1.36, "HSE06-D3(BJ)": 1.19, "rev-vdW-DF2": 1.11, "RPBE": 1.17, "ωB97M-V": 1.29}], "agreement": {"margin": 0.03, "all methods but CCSD(T) on a cluster and RPBE": {"on_each_member's_sign": {"agree": 2, "disagree": 0}, "on_each_pair's_order": {"agree": 0, "disagree": 0, "too_close_to_tell": 1}}, "all methods": {"on_each_member's_sign": {"agree": 2, "disagree": 0}, "on_each_pair's_order": {"agree": 0, "disagree": 0, "too_close_to_tell": 1}}, "HSE06-D3(BJ) against r²SCAN+rVV10": {"on_each_member's_sign": {"agree": 2, "disagree": 0}, "on_each_pair's_order": {"agree": 1, "disagree": 0}, "mean_difference": 0.085, "mean_absolute_difference_as_percent_of_the_mean_size": 7.3, "mean_absolute_difference_in_changes_between_members_as_percent_of_their_mean_size": 9.1}, "rev-vdW-DF2 against r²SCAN+rVV10": {"on_each_member's_sign": {"agree": 2, "disagree": 0}, "on_each_pair's_order": {"agree": 1, "disagree": 0}, "mean_difference": 0.005, "mean_absolute_difference_as_percent_of_the_mean_size": 0.4, "mean_absolute_difference_in_changes_between_members_as_percent_of_their_mean_size": 9.1}, "ωB97M-V against r²SCAN+rVV10": {"on_each_member's_sign": {"agree": 2, "disagree": 0}, "on_each_pair's_order": {"agree": 0, "disagree": 0, "too_close_to_tell": 1}, "mean_difference": 0.125, "mean_absolute_difference_as_percent_of_the_mean_size": 10.7, "mean_absolute_difference_in_changes_between_members_as_percent_of_their_mean_size": 100.0}, "CCSD(T) on a cluster against r²SCAN+rVV10": {"on_each_member's_sign": {"agree": 2, "disagree": 0}, "on_each_pair's_order": {"agree": 0, "disagree": 0, "too_close_to_tell": 1}, "mean_difference": 0.19, "mean_absolute_difference_as_percent_of_the_mean_size": 16.3, "mean_absolute_difference_in_changes_between_members_as_percent_of_their_mean_size": 109.1}, "RPBE against r²SCAN+rVV10": {"on_each_member's_sign": {"agree": 2, "disagree": 0}, "on_each_pair's_order": {"agree": 0, "disagree": 0, "too_close_to_tell": 1}, "mean_difference": 0.015, "mean_absolute_difference_as_percent_of_the_mean_size": 3.9, "mean_absolute_difference_in_changes_between_members_as_percent_of_their_mean_size": 81.8}}}, {"quantity": "the largest rise on the whole way from the reactants to the products, any desorption included, in eV", "methods_and_checks": ["Plane-wave PAW DFT on slabs in the DFT code, with no zero-point terms. A learned potential proposed the structures, r²SCAN+rVV10 converged them, and any other method is a single point on those. This sort of step missed our check against measurements. Against 4 measured apparent activation energies, of silanes with silica's OH and of water with Al–CH₃, with zero-point terms added, r²SCAN+rVV10 was off by 0.27 eV on average (31% of their mean size), and too low in 2. On the same structures the error was 0.26 eV (30%) in HSE06-D3(BJ), 0.28 eV (33%) in rev-vdW-DF2, 0.48 eV (56%) in RPBE. Of 5 differences over 0.3 eV between those cases, r²SCAN+rVV10 had the right sign in 3, and was off by 0.45 eV (55%) on average. One reference was measured in supercritical CO₂, and one is our slope through two measured rates. No barrier of a metal precursor, or on a nitride, was checked. As a rough test of energies, one molecule's ligand exchanges in r²SCAN+rVV10 released this share of a whole cycle's measured heat, which includes the film's condensation: 72% for Al₂O₃. RPBE has no dispersion term, so can put a state that dispersion binds, as it does a large adsorbed molecule, far too high. The methods' agreement is therefore also counted without it. A value “on a cluster” is a hybrid's on the slab, corrected to the named method on a cluster that is cut from it, and so isn't independent of that hybrid's."], "members": [{"member": "none", "note": "Its own record lists a doubt.", "r²SCAN+rVV10": 1.22, "CCSD(T) on a cluster": 1.35, "HSE06-D3(BJ)": 1.31, "rev-vdW-DF2": 1.23, "RPBE": 1.19, "ωB97M-V": 1.29}, {"member": "one H₂O from the gas, which passes the proton on", "r²SCAN+rVV10": 1.11, "CCSD(T) on a cluster": 1.36, "HSE06-D3(BJ)": 1.19, "rev-vdW-DF2": 1.11, "RPBE": 1.17, "ωB97M-V": 1.29}], "agreement": {"margin": 0.03, "all methods but CCSD(T) on a cluster and RPBE": {"on_each_member's_sign": {"agree": 2, "disagree": 0}, "on_each_pair's_order": {"agree": 0, "disagree": 0, "too_close_to_tell": 1}}, "all methods": {"on_each_member's_sign": {"agree": 2, "disagree": 0}, "on_each_pair's_order": {"agree": 0, "disagree": 0, "too_close_to_tell": 1}}, "HSE06-D3(BJ) against r²SCAN+rVV10": {"on_each_member's_sign": {"agree": 2, "disagree": 0}, "on_each_pair's_order": {"agree": 1, "disagree": 0}, "mean_difference": 0.085, "mean_absolute_difference_as_percent_of_the_mean_size": 7.3, "mean_absolute_difference_in_changes_between_members_as_percent_of_their_mean_size": 9.1}, "rev-vdW-DF2 against r²SCAN+rVV10": {"on_each_member's_sign": {"agree": 2, "disagree": 0}, "on_each_pair's_order": {"agree": 1, "disagree": 0}, "mean_difference": 0.005, "mean_absolute_difference_as_percent_of_the_mean_size": 0.4, "mean_absolute_difference_in_changes_between_members_as_percent_of_their_mean_size": 9.1}, "ωB97M-V against r²SCAN+rVV10": {"on_each_member's_sign": {"agree": 2, "disagree": 0}, "on_each_pair's_order": {"agree": 0, "disagree": 0, "too_close_to_tell": 1}, "mean_difference": 0.125, "mean_absolute_difference_as_percent_of_the_mean_size": 10.7, "mean_absolute_difference_in_changes_between_members_as_percent_of_their_mean_size": 100.0}, "CCSD(T) on a cluster against r²SCAN+rVV10": {"on_each_member's_sign": {"agree": 2, "disagree": 0}, "on_each_pair's_order": {"agree": 0, "disagree": 0, "too_close_to_tell": 1}, "mean_difference": 0.19, "mean_absolute_difference_as_percent_of_the_mean_size": 16.3, "mean_absolute_difference_in_changes_between_members_as_percent_of_their_mean_size": 109.1}, "RPBE against r²SCAN+rVV10": {"on_each_member's_sign": {"agree": 2, "disagree": 0}, "on_each_pair's_order": {"agree": 0, "disagree": 0, "too_close_to_tell": 1}, "mean_difference": 0.015, "mean_absolute_difference_as_percent_of_the_mean_size": 3.9, "mean_absolute_difference_in_changes_between_members_as_percent_of_their_mean_size": 81.8}}}, {"quantity": "the saddle's energy from the gas, in eV", "methods_and_checks": ["Plane-wave PAW DFT on slabs in the DFT code, with no zero-point terms. A learned potential proposed the structures, r²SCAN+rVV10 converged them, and any other method is a single point on those. This sort of step missed our check against measurements. Against 4 measured apparent activation energies, of silanes with silica's OH and of water with Al–CH₃, with zero-point terms added, r²SCAN+rVV10 was off by 0.27 eV on average (31% of their mean size), and too low in 2. On the same structures the error was 0.26 eV (30%) in HSE06-D3(BJ), 0.28 eV (33%) in rev-vdW-DF2, 0.48 eV (56%) in RPBE. Of 5 differences over 0.3 eV between those cases, r²SCAN+rVV10 had the right sign in 3, and was off by 0.45 eV (55%) on average. One reference was measured in supercritical CO₂, and one is our slope through two measured rates. No barrier of a metal precursor, or on a nitride, was checked. As a rough test of energies, one molecule's ligand exchanges in r²SCAN+rVV10 released this share of a whole cycle's measured heat, which includes the film's condensation: 72% for Al₂O₃. RPBE has no dispersion term, so can put a state that dispersion binds, as it does a large adsorbed molecule, far too high. The methods' agreement is therefore also counted without it. A value “on a cluster” is a hybrid's on the slab, corrected to the named method on a cluster that is cut from it, and so isn't independent of that hybrid's."], "members": [{"member": "none", "note": "Its own record lists a doubt.", "r²SCAN+rVV10": 0.29, "CCSD(T) on a cluster": 0.55, "HSE06-D3(BJ)": 0.42, "rev-vdW-DF2": 0.38, "RPBE": 0.72, "ωB97M-V": 0.48}, {"member": "one H₂O from the gas, which passes the proton on", "r²SCAN+rVV10": -0.55, "CCSD(T) on a cluster": -0.13, "HSE06-D3(BJ)": -0.37, "rev-vdW-DF2": -0.39, "RPBE": 0.19, "ωB97M-V": -0.23}], "agreement": {"margin": 0.03, "all methods but CCSD(T) on a cluster and RPBE": {"on_each_member's_sign": {"agree": 2, "disagree": 0}, "on_each_pair's_order": {"agree": 1, "disagree": 0}}, "all methods": {"on_each_member's_sign": {"agree": 1, "disagree": 1}, "on_each_pair's_order": {"agree": 1, "disagree": 0}}, "HSE06-D3(BJ) against r²SCAN+rVV10": {"on_each_member's_sign": {"agree": 2, "disagree": 0}, "on_each_pair's_order": {"agree": 1, "disagree": 0}, "mean_difference": 0.155, "mean_absolute_difference_as_percent_of_the_mean_size": 36.9, "mean_absolute_difference_in_changes_between_members_as_percent_of_their_mean_size": 6.0}, "rev-vdW-DF2 against r²SCAN+rVV10": {"on_each_member's_sign": {"agree": 2, "disagree": 0}, "on_each_pair's_order": {"agree": 1, "disagree": 0}, "mean_difference": 0.125, "mean_absolute_difference_as_percent_of_the_mean_size": 29.8, "mean_absolute_difference_in_changes_between_members_as_percent_of_their_mean_size": 8.3}, "ωB97M-V against r²SCAN+rVV10": {"on_each_member's_sign": {"agree": 2, "disagree": 0}, "on_each_pair's_order": {"agree": 1, "disagree": 0}, "mean_difference": 0.255, "mean_absolute_difference_as_percent_of_the_mean_size": 60.7, "mean_absolute_difference_in_changes_between_members_as_percent_of_their_mean_size": 15.5}, "CCSD(T) on a cluster against r²SCAN+rVV10": {"on_each_member's_sign": {"agree": 2, "disagree": 0}, "on_each_pair's_order": {"agree": 1, "disagree": 0}, "mean_difference": 0.34, "mean_absolute_difference_as_percent_of_the_mean_size": 81.0, "mean_absolute_difference_in_changes_between_members_as_percent_of_their_mean_size": 19.0}, "RPBE against r²SCAN+rVV10": {"on_each_member's_sign": {"agree": 1, "disagree": 1}, "on_each_pair's_order": {"agree": 1, "disagree": 0}, "mean_difference": 0.585, "mean_absolute_difference_as_percent_of_the_mean_size": 139.3, "mean_absolute_difference_in_changes_between_members_as_percent_of_their_mean_size": 36.9}}}, {"quantity": "the adsorption energy, in eV", "methods_and_checks": ["Plane-wave PAW DFT on slabs in the DFT code, with no zero-point terms. A learned potential proposed the structures, r²SCAN+rVV10 converged them, and any other method is a single point on those. This sort of step missed our check against measurements. Against 4 measured apparent activation energies, of silanes with silica's OH and of water with Al–CH₃, with zero-point terms added, r²SCAN+rVV10 was off by 0.27 eV on average (31% of their mean size), and too low in 2. On the same structures the error was 0.26 eV (30%) in HSE06-D3(BJ), 0.28 eV (33%) in rev-vdW-DF2, 0.48 eV (56%) in RPBE. Of 5 differences over 0.3 eV between those cases, r²SCAN+rVV10 had the right sign in 3, and was off by 0.45 eV (55%) on average. One reference was measured in supercritical CO₂, and one is our slope through two measured rates. No barrier of a metal precursor, or on a nitride, was checked. As a rough test of energies, one molecule's ligand exchanges in r²SCAN+rVV10 released this share of a whole cycle's measured heat, which includes the film's condensation: 72% for Al₂O₃. RPBE has no dispersion term, so can put a state that dispersion binds, as it does a large adsorbed molecule, far too high. The methods' agreement is therefore also counted without it. A value “on a cluster” is a hybrid's on the slab, corrected to the named method on a cluster that is cut from it, and so isn't independent of that hybrid's."], "members": [{"member": "none", "note": "Its own record lists a doubt.", "r²SCAN+rVV10": -0.93, "CCSD(T) on a cluster": -0.8, "HSE06-D3(BJ)": -0.89, "rev-vdW-DF2": -0.85, "RPBE": -0.47, "ωB97M-V": -0.8}, {"member": "one H₂O from the gas, which passes the proton on", "note": "In its adsorbed state a bond of the surface's own has already changed.", "r²SCAN+rVV10": -1.66, "CCSD(T) on a cluster": -1.49, "HSE06-D3(BJ)": -1.56, "rev-vdW-DF2": -1.5, "RPBE": -0.98, "ωB97M-V": -1.51}], "agreement": {"margin": 0.03, "all methods but CCSD(T) on a cluster and RPBE": {"on_each_member's_sign": {"agree": 2, "disagree": 0}, "on_each_pair's_order": {"agree": 1, "disagree": 0}}, "all methods": {"on_each_member's_sign": {"agree": 2, "disagree": 0}, "on_each_pair's_order": {"agree": 1, "disagree": 0}}, "HSE06-D3(BJ) against r²SCAN+rVV10": {"on_each_member's_sign": {"agree": 2, "disagree": 0}, "on_each_pair's_order": {"agree": 1, "disagree": 0}, "mean_difference": 0.07, "mean_absolute_difference_as_percent_of_the_mean_size": 5.4, "mean_absolute_difference_in_changes_between_members_as_percent_of_their_mean_size": 8.2}, "rev-vdW-DF2 against r²SCAN+rVV10": {"on_each_member's_sign": {"agree": 2, "disagree": 0}, "on_each_pair's_order": {"agree": 1, "disagree": 0}, "mean_difference": 0.12, "mean_absolute_difference_as_percent_of_the_mean_size": 9.3, "mean_absolute_difference_in_changes_between_members_as_percent_of_their_mean_size": 11.0}, "ωB97M-V against r²SCAN+rVV10": {"on_each_member's_sign": {"agree": 2, "disagree": 0}, "on_each_pair's_order": {"agree": 1, "disagree": 0}, "mean_difference": 0.14, "mean_absolute_difference_as_percent_of_the_mean_size": 10.8, "mean_absolute_difference_in_changes_between_members_as_percent_of_their_mean_size": 2.7}, "CCSD(T) on a cluster against r²SCAN+rVV10": {"on_each_member's_sign": {"agree": 2, "disagree": 0}, "on_each_pair's_order": {"agree": 1, "disagree": 0}, "mean_difference": 0.15, "mean_absolute_difference_as_percent_of_the_mean_size": 11.6, "mean_absolute_difference_in_changes_between_members_as_percent_of_their_mean_size": 5.5}, "RPBE against r²SCAN+rVV10": {"on_each_member's_sign": {"agree": 2, "disagree": 0}, "on_each_pair's_order": {"agree": 1, "disagree": 0}, "mean_difference": 0.57, "mean_absolute_difference_as_percent_of_the_mean_size": 44.0, "mean_absolute_difference_in_changes_between_members_as_percent_of_their_mean_size": 30.1}}}, {"quantity": "the reaction energy, in eV", "methods_and_checks": ["Plane-wave PAW DFT on slabs in the DFT code, with no zero-point terms. A learned potential proposed the structures, r²SCAN+rVV10 converged them, and any other method is a single point on those. This sort of step missed our check against measurements. Against 4 measured apparent activation energies, of silanes with silica's OH and of water with Al–CH₃, with zero-point terms added, r²SCAN+rVV10 was off by 0.27 eV on average (31% of their mean size), and too low in 2. On the same structures the error was 0.26 eV (30%) in HSE06-D3(BJ), 0.28 eV (33%) in rev-vdW-DF2, 0.48 eV (56%) in RPBE. Of 5 differences over 0.3 eV between those cases, r²SCAN+rVV10 had the right sign in 3, and was off by 0.45 eV (55%) on average. One reference was measured in supercritical CO₂, and one is our slope through two measured rates. No barrier of a metal precursor, or on a nitride, was checked. As a rough test of energies, one molecule's ligand exchanges in r²SCAN+rVV10 released this share of a whole cycle's measured heat, which includes the film's condensation: 72% for Al₂O₃. RPBE has no dispersion term, so can put a state that dispersion binds, as it does a large adsorbed molecule, far too high. The methods' agreement is therefore also counted without it. A value “on a cluster” is a hybrid's on the slab, corrected to the named method on a cluster that is cut from it, and so isn't independent of that hybrid's."], "members": [{"member": "none", "note": "Its own record lists a doubt.", "r²SCAN+rVV10": -1.49, "CCSD(T) on a cluster": -1.47, "HSE06-D3(BJ)": -1.37, "rev-vdW-DF2": -1.4, "RPBE": -1.38, "ωB97M-V": -1.43}, {"member": "one H₂O from the gas, which passes the proton on", "r²SCAN+rVV10": -1.51, "HSE06-D3(BJ)": -1.39, "rev-vdW-DF2": -1.4, "RPBE": -1.38, "ωB97M-V": -1.45}], "agreement": {"margin": 0.03, "all methods but CCSD(T) on a cluster and RPBE": {"on_each_member's_sign": {"agree": 2, "disagree": 0}, "on_each_pair's_order": {"agree": 0, "disagree": 0, "too_close_to_tell": 1}}, "all methods": {"on_each_member's_sign": {"agree": 2, "disagree": 0}, "on_each_pair's_order": {"agree": 0, "disagree": 0, "too_close_to_tell": 1}}, "HSE06-D3(BJ) against r²SCAN+rVV10": {"on_each_member's_sign": {"agree": 2, "disagree": 0}, "on_each_pair's_order": {"agree": 0, "disagree": 0, "too_close_to_tell": 1}, "mean_difference": 0.12, "mean_absolute_difference_as_percent_of_the_mean_size": 8.0, "mean_absolute_difference_in_changes_between_members_as_percent_of_their_mean_size": null}, "rev-vdW-DF2 against r²SCAN+rVV10": {"on_each_member's_sign": {"agree": 2, "disagree": 0}, "on_each_pair's_order": {"agree": 0, "disagree": 0, "too_close_to_tell": 1}, "mean_difference": 0.1, "mean_absolute_difference_as_percent_of_the_mean_size": 6.7, "mean_absolute_difference_in_changes_between_members_as_percent_of_their_mean_size": null}, "ωB97M-V against r²SCAN+rVV10": {"on_each_member's_sign": {"agree": 2, "disagree": 0}, "on_each_pair's_order": {"agree": 0, "disagree": 0, "too_close_to_tell": 1}, "mean_difference": 0.06, "mean_absolute_difference_as_percent_of_the_mean_size": 4.0, "mean_absolute_difference_in_changes_between_members_as_percent_of_their_mean_size": null}, "RPBE against r²SCAN+rVV10": {"on_each_member's_sign": {"agree": 2, "disagree": 0}, "on_each_pair's_order": {"agree": 0, "disagree": 0, "too_close_to_tell": 1}, "mean_difference": 0.12, "mean_absolute_difference_as_percent_of_the_mean_size": 8.0, "mean_absolute_difference_in_changes_between_members_as_percent_of_their_mean_size": null}}}]}